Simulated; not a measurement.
{"formula": "SrRu2Zn2C", "space_group": "P4/mmm", "property": "Mössbauer parameters", "of": {"nucleus": "99Ru"}, "method": {"name": "r²SCAN", "program": "dft", "known_error": "In our tests its isomer shifts missed 11 measured ones by 0.06 mm/s on average, of a range of 1.9."}, "notes": ["The parameters are for atoms at rest. Velocities are for the γ ray of 89.4 keV. The coupling is eQVzz, for the excited level's tabulated quadrupole moment Q of +231 mb (Stone, IAEA, INDC(NDS)-0833, 2021).", "The isomer shift is against Ru metal, from the density at the nucleus by a straight line that is fitted to the measured shifts of 11 sites. Four of those are complex ions, which we calculated in salts of our own choice. We haven't compared this nucleus's calculated couplings with measured ones."], "structure": {"cell": {"a": 4.095, "c": 5.719}, "sites": [["Sr", "1a", 0, 0, 0], ["Ru", "2e", 0, 0.5, 0.5], ["Zn", "2h", 0.5, 0.5, 0.2269], ["C", "1b", 0, 0, 0.5]], "relaxed_in": "r²SCAN", "starting_structure": "a calculated one from the Alexandria database"}, "values": {"sites": {"Ru": {"isomer_shift_mm_per_s": -0.32, "quadrupole_coupling_mm_per_s": 0.86, "Vzz_1e21_V_per_m2": 11.2, "asymmetry": 0.22, "Vzz_axis": "along c"}}}, "ground_state": {"method": "r²SCAN", "program": "dft", "energy_above_hull_meV_per_atom": 0, "magnetic_order": "none"}, "notes_on_the_results": {"notes": ["By Löwdin's projections, Ru's d orbitals hold 7.50 electrons, and dxy + dx²−y² − (dxz + dyz)/2 − dz² is −0.42, with z along the axis of Vzz. These counts move charge from anions to cations, so they compare only between sites with like neighbours, and to about 0.03 electron. A positive imbalance makes Vzz more positive, but uneven p orbitals, which aren't counted, often outweigh it."]}, "run_times": {"this_property": ["r²SCAN single point with electric field gradients (6 atoms, 3,920 k-points): 10 s on 16 vCPUs (AMD EPYC).", "r²SCAN single point with electric field gradients (6 atoms, 1,936 k-points): 16 s on 4 vCPUs (AMD EPYC).", "r²SCAN single point (6 atoms, 864 k-points): 12 s on 4 vCPUs (AMD EPYC).", "Together these used 4.5 vCPU-minutes."]}}